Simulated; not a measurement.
{"series": "Loss of X from Ni(allyl)X as a radical, in the gas", "what_changes": "the ligand X", "about": "These values are gathered from the members' own records, and the series may have further members that aren't given here. A pair of members is compared in the methods that have both. The methods disagree on it if two put it in opposite orders, each by more than any stated margin, and it's otherwise too close to tell if one is within that margin. Signs are counted likewise. A percentage is null where the mean size is within the margin. Agreement between methods doesn't show that they're right.", "quantities": [{"quantity": "the reaction's enthalpy at 298 K, in kJ/mol", "methods_and_checks": ["Single points, in Gaussian bases, on PBE0-D3(BJ) structures, with shared vibrational and spin–orbit terms. CCSD(T) is in a triple-zeta basis, with MP2's correction to quadruple zeta. A member may never have been made. The check that follows covers only the members that are marked as within it. On 30 measured transition metals' bond enthalpies (nearly all to F, Cl or methyl, and none of them to Zr or Hf), ωB97M-V is off by a mean of 18 kJ/mol (4.8%), and passes the marks that were set beforehand."], "members": [{"member": "NiCp(allyl) (X = Cp)", "note": "ωB97M-V's reaction energy is 77 kJ/mol below CCSD(T)'s 462 (both electronic), so the main value is unsure. CCSD(T) is unsure for NiCp(allyl), whose T1 diagnostic is 0.048. CCSD(T) is unsure for Ni(allyl), whose T1 diagnostic is 0.048. Its own record has more doubts.", "ωB97M-V": 368.1, "PBE0-D3(BJ)": 366.5, "r²SCAN-D4": 408.0, "ωB97M(2)": 485.5, "CCSD(T)": 445.2}, {"member": "Ni(MeCp)(allyl) (X = MeCp, methylcyclopentadienyl)", "note": "ωB97M-V's reaction energy is 81 kJ/mol below CCSD(T)'s 456 (both electronic), so the main value is unsure. CCSD(T) is unsure for Ni(MeCp)(allyl), whose T1 diagnostic is 0.046. CCSD(T) is unsure for Ni(allyl), whose T1 diagnostic is 0.048. Its own record has more doubts.", "ωB97M-V": 359.1, "PBE0-D3(BJ)": 356.6, "r²SCAN-D4": 398.7, "ωB97M(2)": 479.7, "CCSD(T)": 440.1}, {"member": "Ni(allyl)2 (X = allyl, allyl)", "note": "ωB97M-V's reaction energy is 55 kJ/mol below CCSD(T)'s 390 (both electronic), so the main value is unsure. CCSD(T) is unsure for Ni(allyl)2, whose T1 diagnostic is 0.046. CCSD(T) is unsure for Ni(allyl), whose T1 diagnostic is 0.048. The DFT code warned of allyl in CCSD(T) (reference not lowest), so that method's value is less sure. Its own record has more doubts.", "ωB97M-V": 320.9, "PBE0-D3(BJ)": 320.0, "r²SCAN-D4": 353.6, "ωB97M(2)": 418.1, "CCSD(T)": 376.4}, {"member": "Ni(allyl)(hfac) (X = hfac, hexafluoroacetylacetonato)", "note": "ωB97M-V's reaction energy is 54 kJ/mol below CCSD(T)'s 540 (both electronic), so the main value is unsure. The DFT code warned of Ni(allyl)(hfac) in CCSD(T) (large singles), so that method's value is less sure. CCSD(T) is unsure for Ni(allyl), whose T1 diagnostic is 0.048.", "ωB97M-V": 469.8, "PBE0-D3(BJ)": 469.4, "r²SCAN-D4": 514.7, "ωB97M(2)": 535.7, "CCSD(T)": 523.9}], "agreement": {"margin": 4.0, "all methods": {"on_each_member's_sign": {"agree": 4, "disagree": 0}, "on_each_pair's_order": {"agree": 6, "disagree": 0}}, "PBE0-D3(BJ) against ωB97M-V": {"on_each_member's_sign": {"agree": 4, "disagree": 0}, "on_each_pair's_order": {"agree": 6, "disagree": 0}, "mean_difference": -1.35, "mean_absolute_difference_as_percent_of_the_mean_size": 0.4, "mean_absolute_difference_in_changes_between_members_as_percent_of_their_mean_size": 1.5}, "r²SCAN-D4 against ωB97M-V": {"on_each_member's_sign": {"agree": 4, "disagree": 0}, "on_each_pair's_order": {"agree": 6, "disagree": 0}, "mean_difference": 39.3, "mean_absolute_difference_as_percent_of_the_mean_size": 10.3, "mean_absolute_difference_in_changes_between_members_as_percent_of_their_mean_size": 8.1}, "ωB97M(2) against ωB97M-V": {"on_each_member's_sign": {"agree": 4, "disagree": 0}, "on_each_pair's_order": {"agree": 6, "disagree": 0}, "mean_difference": 100.0, "mean_absolute_difference_as_percent_of_the_mean_size": 26.4, "mean_absolute_difference_in_changes_between_members_as_percent_of_their_mean_size": 40.4}, "CCSD(T) against ωB97M-V": {"on_each_member's_sign": {"agree": 4, "disagree": 0}, "on_each_pair's_order": {"agree": 6, "disagree": 0}, "mean_difference": 66.9, "mean_absolute_difference_as_percent_of_the_mean_size": 17.6, "mean_absolute_difference_in_changes_between_members_as_percent_of_their_mean_size": 22.4}}}]}